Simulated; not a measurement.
{"formula": "GeTe", "space_group": "R3m", "property": "point defect", "of": {"defect": "Sn on Te's site"}, "method": {"name": "DD-RSH-CAM supercell at one k-point, with the atoms relaxed from where r²SCAN+rVV10 left them after a search in PBEsol, and corrected for its size, with r²SCAN+rVV10's changes of energy in a larger supercell of 100 atoms", "program": "VASP 6.6.1, with our DFT code for the band gap and the permittivities, our DFT code for the step to the valence-band top and the gap's change on relaxing, and pydefect 0.10.1 for the correction", "known_error": "This sort of defect wasn't checked systematically, but donors' levels deeper than 0.1 eV were 0.4 eV from measured ones on average, and anion vacancies' 0.2 eV; those tests had no larger supercell and no relaxation in the hybrid. This method failed a later check on impurities in Ge, which was that check's only host with a gap under 1 eV. It missed 3 of 7 measured levels, and we allowed at most a fifth. With each missed one put at a band edge, it was off by 30% of the gap on average, and a guess of mid-gap by 38%. That leaves out 23 more, which it hadn't settled or hadn't been run for. Any check of this hybrid's levels against measurement, here or in the notes, used r²SCAN's step from the supercell's highest filled level to the valence-band top. None was repeated with the hybrid's own step, which is used here. That step is calculated in our DFT code, and is taken to be the same in VASP. VASP's relaxation of the perfect crystal in the hybrid isn't borne out by our DFT code, in which it raises the energy by 0.4 meV per atom, so its effect on the band edges is unsure."}, "notes": ["Charges from +2 to −2 were calculated, in a supercell of 50 atoms whose images lie 10.8 Å apart. There, at one mean-value k-point, away from Γ, VASP relaxed 31 defect structures with PBEsol, and then, with r²SCAN+rVV10, the best at each charge that the defect held. A relaxation stops, often at its first step in the second functional, once it is predicted to gain under 4 meV more in the first or 8 meV in the second, and that gain is counted. One that runs out of steps may have up to 50 meV left. The size correction (after Kumagai and Oba) uses a static permittivity of 39 to 104 by axis.", "Only the nearest neighbours are listed, so longer bonds may be left out.", "A shallow level's depth isn't the hybrid's own, since the model takes its mass and permittivity from the study in r²SCAN.", "The remaining notes are on the crystal's structure and ground state.", "A real form can lie above another if it is made at high pressure or temperature. DFT can also misrank two forms, as r²SCAN puts rutile above anatase, and hcp Co above bcc.", "Without spin–orbit coupling, a narrow gap in r²SCAN+rVV10 of a compound of Sb, Te, Hg or Tl can be too wide as well as too narrow."], "caution": "The crystal's structure or ground state is in some doubt; see the notes after the results.", "structure": {"cell": {"a": 4.172, "c": 10.81}, "sites": [["Ge", "3a", 0, 0, 0], ["Te", "3a", 0, 0, 0.4677]], "relaxed_in": "r²SCAN+rVV10", "starting_structure": "a calculated one from the Materials Project"}, "values": {"host_band_gap_eV": 0.56, "stable_charges": [0, -1, -2], "transition_levels": [{"charges": "0/-1", "above_valence_band_eV": 0.0, "below_conduction_band_eV": 0.56, "kind": "shallow acceptor"}, {"charges": "-1/-2", "above_valence_band_eV": 0.0, "below_conduction_band_eV": 0.56, "kind": "shallow acceptor"}]}, "ground_state": {"method": "r²SCAN+rVV10", "program": "our DFT code", "energy_above_hull_meV_per_atom": 24, "magnetic_order": "none"}, "notes_on_the_results": {"notes": ["VASP then relaxed the perfect cell and five of the defect's structures in DD-RSH-CAM, on the same lattice but without dispersion forces. The perfect cell's atoms moved by up to 0.01 Å, which gained 0.01 eV, and the defect's structures were given the same moves beforehand. The valence-band top is the perfect cell's highest level, moved by DD-RSH-CAM's own step from its k-point to the true top, and the gap of 0.6 eV is DD-RSH-CAM's by our DFT code. These values leave out spin–orbit coupling, which narrows the ground state's gap by 0.08 eV. The step from the perfect cell's highest filled level to the valence-band top is 0.46 eV, by two DD-RSH-CAM runs in our DFT code: the relaxed perfect supercell at its one k-point, and the crystal's own cell on a k-mesh, with its atoms given that part of the supercell's moves which keeps the crystal's symmetry. Having only one k-point shifts that level, usually downwards through the exact exchange, and counting the step from it cancels that error. DD-RSH-CAM's share of exact exchange falls from 100% at short range to 3% at long range, which is the inverse of the crystal's electronic permittivity, and is half way between at 0.4 Å.", "With r²SCAN+rVV10, VASP also relaxed the states that are stable or nearly so in a larger supercell, of 100 atoms whose images lie 14.0 Å apart, and corrected them likewise. That changed their energies by +0.16 eV at 0, +0.08 eV at −1 and +0.10 eV at −2. DD-RSH-CAM wasn't run in that cell, and its energies at those charges are given the same changes.", "As the Fermi level rises through the gap, the defect's charge goes from 0 to −1, then −2. (0/−1) is shallow: no deeper state of its hole was found, and a hydrogen-like model with a calculated band mass of 0.18 free-electron masses binds it by under 0.01 eV. (−1/−2) is shallow: no deeper state of its hole was found, and a hydrogen-like model with a calculated band mass of 0.18 free-electron masses binds it by under 0.01 eV. No positive state was found to be stable in the gap (though the crossing (+1/−2) lies only 0.09 eV inside the valence band).", "Counting from the valence-band top, the study from r²SCAN+rVV10's energies, in HSE06's gap of 0.7 eV, has (0/−1) shallow, under 0.01 eV from the valence-band top by a hydrogen-like model; (−1/−2) shallow, under 0.01 eV from the valence-band top by a hydrogen-like model.", "At a charge of −2, it has 6 Ge at 2.75 to 2.95 Å, where Te had 6 Ge at 2.81 to 3.23 Å.", "At a charge of +2 it can rearrange, but the best such structure that was found misses being stable by 0.53 eV where it comes nearest: it has 6 Ge at 2.84 to 3.41 Å, where Te had 6 Ge at 2.81 to 3.23 Å.", "The defect's own relaxation in DD-RSH-CAM gained 0.02 eV at +2, 0.01 eV at +1, 0.01 eV at 0, 0.01 eV at −1 and 0.01 eV at −2.", "The functionals r²SCAN+rVV10 and DD-RSH-CAM agree that this defect can turn negative (an acceptor level), and that it is stable at a charge of 0, −1 and −2. A level counts here however deep it is, and needn't dope the crystal. The defect has no settled list of charges in HSE06. Of the levels that can be compared, (0/−1) differs most: r²SCAN+rVV10 and DD-RSH-CAM make it shallow by the same hydrogen-like model, and differ by under 1% of the gap. Levels that aren't settled in HSE06 are left out of this comparison, and the functionals may differ more on those. These results aren't independent: each hybrid starts from r²SCAN+rVV10's structures and spins and tries no other charge, and r²SCAN+rVV10 takes HSE06's band edges.", "The remaining notes are on the crystal's structure and ground state.", "The crystal lies 24 meV per atom above another structure of this formula, one from Alexandria in space group R-3m, whose strongest bonds, judged by their lengths, form layers."]}, "run_times": {"this_property": ["Our DFT code, r²SCAN DFPT permittivity and Born charges with their ground state (2 atoms, 9×9×9 k-mesh, 18×18×18 k-mesh for the density and further k-points of its own for the field's response): 2.1 min on 4 vCPUs (Intel Xeon 6975P-C).", "Our DFT code, RPA@r²SCAN dielectric matrix at one q-point with its ground state (2 atoms, 2×2×2 k-mesh, 488 empty bands, 150 eV screening cutoff): 3 s on 4 vCPUs (AMD EPYC).", "Our DFT code, DD-RSH-CAM single point (2 atoms, 7×7×7 k-mesh): 14 s on 16 vCPUs (AMD EPYC).", "Our DFT code, DD-RSH-CAM's screened stand-in single point with band energies (2 atoms, 7×7×7 k-mesh, bands at 8 k-points): 44 s on 16 vCPUs (AMD EPYC).", "Our DFT code, r²SCAN single point, 2 runs (2 atoms): 4 s (9×9×9 k-mesh) and 7 s (196 k-points) on 4 vCPUs (Intel Xeon).", "Our DFT code, r²SCAN single point with band energies, 4 runs (2 atoms): from 4 s (432 k-points, bands at 45 k-points) to 12 s (432 k-points, bands at 249 k-points) on 4 vCPUs, summing to 24 s.", "Our DFT code, HSE06 single point with band energies (2 atoms, 7×7×7 k-mesh, bands at 8 k-points): 24 s on 16 vCPUs (AMD EPYC).", "Our DFT code, r²SCAN DFPT Γ-point phonons, permittivity and Born charges with their ground state (2 atoms, 9×9×9 k-mesh, 18×18×18 k-mesh for the density and further k-points of its own for the field's response): 2.0 min on 4 vCPUs (AMD EPYC).", "pydefect, finite-size charge corrections, 29 runs: 2 to 4 s each on 4 vCPUs (AMD EPYC), summing to 76 s.", "Our DFT code, DD-RSH-CAM single point of the perfect supercell for the step to the valence-band top (50 atoms, 1 k-point): 38 s on 16 vCPUs (Intel Xeon).", "Our DFT code, DD-RSH-CAM single point with band edges, on the relaxed atoms, for the step to the valence-band top (2 atoms, 448 k-points): 31 s on 16 vCPUs (Intel Xeon).", "Our DFT code, DD-RSH-CAM single point with band edges for the step to the valence-band top (2 atoms, 448 k-points): 35 s on 16 vCPUs (Intel Xeon).", "Its runs, timed or not, include those on the perfect crystal, and the semilocal search for the defect's structures."]}}